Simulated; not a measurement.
{"formula": "C10H8N14Zn", "space_group": "P-1", "property": "relaxed structure and formation energy", "method": {"name": "r²SCAN+rVV10", "program": "dft", "known_error": "On molecular and organic crystals with hydrogen in our tests, none with a Hubbard U, it put 14 formation energies 0.1 eV per atom below their measured enthalpies, and made volumes 5% too small, on average. Its competing phases and elements may have used any of our builds. Put on one zero, their energies agreed within 0.13 meV per atom in nine of ten, but about one magnetic run in fifty ended in another state."}, "notes": ["The hull is built from a list of measured and predicted phases of these elements, in the same method. Most of those were relaxed by a learned potential and then loosely by DFT, which in a few left the potential's cell as it was.", "The formation energy leaves out zero-point energy, which matters with so much hydrogen.", "An organic compound can lie far above the hull and still keep, since its bonds change only over high barriers.", "The groups are judged by their atoms' distances, and leave out bonds to metals.", "A label such as C1 counts that element's sites, in the structure's order.", "The formation energy is relative to hcp Zn, graphite, N₂ molecules and H₂ molecules.", "Our list of phases has no other structure of this formula, so none was compared.", "r²SCAN makes azides too stable beside N₂. In our tests without dispersion, 11 metal azides all came out below their measured formation enthalpies (Gray and Waddington, 1956, Proc. R. Soc. Lond. A 235, 106), by 0.5 to 1.1 eV for each N₃ group. So an azide can seem stable though the real one would release energy by giving off N₂.", "The gap in r²SCAN+rVV10 is typically 20 to 30% too narrow, by our tests."], "values": {"formation_energy_eV_per_atom": 0.211, "energy_above_hull_meV_per_atom": 377, "cohesive_energy_eV_per_atom": 4.78, "band_gap_eV": 2.75, "gap_is_direct": false, "least_direct_gap_eV": 2.77, "density_g_per_cm3": 1.82, "volume_Å3_per_atom": 10.78, "magnetic_order": "none", "covalent_groups_of_non_metals_per_formula_unit": {"C5H4N4": 2, "N3": 2}, "dimensions_of_bonding": 1, "is_polar": false, "nearest_neighbours_Å": {"C–H": 1.08, "N–N": 1.13, "C–N": 1.34, "C–C": 1.38, "Zn–N": 2.11}, "neighbours": {"Zn": "6 N at 2.11 to 2.20 Å [ZnN₆ octahedron, angles 82 to 98°]", "C1, C4, C8 and C9": "1 H at 1.08 Å and 2 C at 1.38 to 1.40 Å (C–C–C 118 to 119°)", "C2, C5, C6 and C7": "1 H at 1.08 Å, 1 N at 1.34 Å and 1 C at 1.38 Å (N–C–C 123 to 124°)", "C3 and C10": "2 C at 1.39 to 1.40 Å and 1 N at 1.40 Å", "N1": "1 N at 1.20 Å and 2 Zn at 2.15 Å", "N2, N5, N12 and N14": "2 N at 1.13 to 1.24 Å (171 to 179° apart)", "N3, N6 and N13": "1 N at 1.13 to 1.15 Å", "N4 and N11": "1 N at 1.23 to 1.24 Å and 1 C at 1.40 Å (N–N–C 119°)", "N7 and N8": "2 C at 1.34 Å (118° apart) and 1 Zn at 2.11 to 2.14 Å", "N9 and N10": "1 N at 1.17 to 1.18 Å and 1 Zn at 2.19 to 2.20 Å (N–N–Zn 117 to 123°)", "H1, H2, H3, H4, H5, H6, H7 and H8": "1 C at 1.08 Å"}, "shortest_distances_of_other_pairs_Å": {"Zn–Zn": 3.26}, "lowest_mixture_of_other_formulas": [{"formula": "C3H6N6", "space_group": "P2_1/c", "share_of_atoms": 0.379, "formation_energy_eV_per_atom": -0.23}, {"formula": "ZnCN3H3", "space_group": "Cm", "share_of_atoms": 0.242, "formation_energy_eV_per_atom": -0.291, "structure_is_from": "our own calculations"}, {"formula": "C", "share_of_atoms": 0.197}, {"formula": "N2", "space_group": "P4_2/mnm", "share_of_atoms": 0.182, "formation_energy_eV_per_atom": -0.047, "structure_is_from": "the Materials Project"}], "energy_above_that_mixture_meV_per_atom": 377}, "structure": {"cell": {"a": 8.083, "b": 8.125, "c": 11.707, "alpha": 109.82, "beta": 90.24, "gamma": 99.67}, "sites": [["Zn", "2i", 0.2007, 0.0178, 0.4808], ["C", "2i", 0.1561, 0.0573, 0.1217], ["C", "2i", 0.1666, 0.0018, 0.2202], ["C", "2i", 0.1698, 0.2388, 0.1427], ["C", "2i", 0.1951, 0.3576, 0.2627], ["C", "2i", 0.2036, 0.2883, 0.3549], ["C", "2i", 0.2583, 0.7466, 0.5963], ["C", "2i", 0.2909, 0.0285, 0.7372], ["C", "2i", 0.3177, 0.6792, 0.6787], ["C", "2i", 0.3505, 0.9744, 0.8268], ["C", "2i", 0.3649, 0.7966, 0.797], ["N", "2i", 0.026, 0.1765, 0.5803], ["N", "2i", 0.0559, 0.2924, 0.6773], ["N", "2i", 0.0852, 0.4051, 0.7705], ["N", "2i", 0.1599, 0.2882, 0.0397], ["N", "2i", 0.1734, 0.4476, 0.0534], ["N", "2i", 0.1847, 0.5855, 0.0492], ["N", "2i", 0.1892, 0.1143, 0.3354], ["N", "2i", 0.2465, 0.918, 0.6231], ["N", "2i", 0.3466, 0.8274, 0.3639], ["N", "2i", 0.4089, 0.2387, 0.5658], ["N", "2i", 0.4279, 0.7479, 0.8901], ["N", "2i", 0.4419, 0.5919, 0.8681], ["N", "2i", 0.464, 0.4561, 0.8632], ["N", "2i", 0.469, 0.7959, 0.3998], ["H", "2i", 0.1386, 0.9615, 0.0302], ["H", "2i", 0.1586, 0.8623, 0.2069], ["H", "2i", 0.208, 0.5, 0.2833], ["H", "2i", 0.2235, 0.3741, 0.4494], ["H", "2i", 0.2189, 0.662, 0.5034], ["H", "2i", 0.2805, 0.1662, 0.7567], ["H", "2i", 0.3288, 0.5402, 0.6515], ["H", "2i", 0.388, 0.0683, 0.9174]], "relaxed_in": "r²SCAN+rVV10", "before_relaxation": {"source": "a measured one from the Crystallography Open Database", "space_group": "P-1", "cell": {"a": 8.188, "b": 8.223, "c": 11.815, "alpha": 109.88, "beta": 91.19, "gamma": 98.75}, "sites": [["Zn", "2i", 0.1995, 0.0159, 0.4815], ["C", "2i", 0.1586, 0.0551, 0.1231], ["C", "2i", 0.1676, 0.0005, 0.2207], ["C", "2i", 0.1703, 0.2334, 0.1436], ["C", "2i", 0.1924, 0.3507, 0.2619], ["C", "2i", 0.1999, 0.2828, 0.354], ["C", "2i", 0.2619, 0.7475, 0.5985], ["C", "2i", 0.2944, 0.0261, 0.7373], ["C", "2i", 0.3182, 0.681, 0.682], ["C", "2i", 0.3508, 0.9726, 0.8273], ["C", "2i", 0.3637, 0.7973, 0.799], ["N", "2i", 0.0255, 0.1734, 0.5797], ["N", "2i", 0.0555, 0.2887, 0.6764], ["N", "2i", 0.0848, 0.3999, 0.7689], ["N", "2i", 0.16, 0.28, 0.0392], ["N", "2i", 0.1728, 0.4404, 0.0554], ["N", "2i", 0.1839, 0.5772, 0.0537], ["N", "2i", 0.1876, 0.1111, 0.3357], ["N", "2i", 0.2511, 0.9173, 0.6236], ["N", "2i", 0.345, 0.8243, 0.3657], ["N", "2i", 0.4058, 0.2347, 0.5662], ["N", "2i", 0.4243, 0.7504, 0.8947], ["N", "2i", 0.4387, 0.5934, 0.87], ["N", "2i", 0.4603, 0.4582, 0.8624], ["N", "2i", 0.4698, 0.7968, 0.4006], ["H", "2i", 0.1451, 0.9742, 0.0449], ["H", "2i", 0.1594, 0.881, 0.2063], ["H", "2i", 0.202, 0.4709, 0.2786], ["H", "2i", 0.2143, 0.3609, 0.4332], ["H", "2i", 0.2296, 0.6702, 0.5205], ["H", "2i", 0.2858, 0.1438, 0.7564], ["H", "2i", 0.3254, 0.5627, 0.6607], ["H", "2i", 0.3796, 0.0522, 0.9052]]}}, "measured": ["Measured at 100 K: a = 8.188 Å, b = 8.223 Å, c = 11.815 Å, α = 109.88°, β = 91.19° and γ = 98.75° (Mautner et al., Inorganica Chimica Acta, 2015; COD 1518329). The relaxed volume is 3.5% smaller. In the measured cell, the relaxed fractional coordinates put every atom but H within 0.10 Å of its measured place, and every H within 0.23 Å. A measured place of H is often rough, above all where it was found with X-rays, which hardly see H and put it too near the atom that it is bonded to."], "notes_on_the_results": {"notes": ["DFT reaches this structure both by itself and after a learned potential has taken the relaxation's first steps. No distortion of lower symmetry was looked for, except any that an order of spins or orbitals brings, so the crystal may be unstable against one.", "Through its 6 N, Zn shares an edge with 1 Zn. That count leaves out C.", "The strongest bonds, judged by their lengths, form chains, and the shortest contact between those is H–H at 2.21 Å. Between atoms other than H it is N–N at 2.98 Å.", "No moments survive from a start with parallel spins.", "The band gap is indirect, from Γ to a point near k = (0.4, 0.2, 0.07). The least direct gap lies at Γ. Here k is in the reciprocal axes of the conventional cell."]}, "run_times": {"relaxation_and_ground_state": ["The learned potential PET-MAD, first guess at the structure, which DFT may not use (66 atoms): 38 s on 4 vCPUs (Intel Xeon).", "r²SCAN+rVV10 single point, 2 runs (66 atoms, 18 k-points, spin-polarised): 18 to 21 s each on 16 vCPUs (AMD EPYC).", "r²SCAN+rVV10 relaxation, 3 runs (66 atoms): from 31 s (12 k-points, 11 steps) to 48 s (18 k-points, 13 steps) on 16 vCPUs (AMD EPYC), summing to 1.9 min.", "r²SCAN+rVV10 single point with band energies, 2 runs (66 atoms, 18 k-points): 21 s (bands at 22 k-points) and 41 s (bands at 95 k-points) on 16 vCPUs (AMD EPYC).", "Together these used 60 vCPU-minutes."]}}